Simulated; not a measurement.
{"formula": "CePdGe", "space_group": "Pnma", "property": "orbital make-up of the electronic states", "method": {"name": "r²SCAN, with Löwdin's projections of the states", "program": "our DFT code", "known_error": "In our tests on 61 crystals, our DFT code and VASP agreed within 0.05 eV on a centre and 1 point on a share nine times in ten, but another choice of orbitals often changes a share by 10 to 60% of itself, and typically moves a centre by 0.1 eV, or by 0.3 for an early metal's d and 0.7 for a metal's p."}, "notes": ["Our DFT code projects the states on free atoms' orbitals, made orthogonal by Löwdin's method, and our own script averages over energy, so counts and shares are approximate.", "A shell's centre is the mean energy of the middle 80% of its filled states, over all its element's atoms, and its marks are the means around their 10% and 90% points. Its count includes its share of the bonds, so a formally empty shell has one too.", "Energies are from the Fermi level, and states are counted down to −12 eV, or −17 for Ce 5d, Ge 4s and Ge 4p. A shell may have gaps between its marks, so its centre is a mean and needn't be a level. Weight in a distant band can pull a mark far out, and the centre too.", "Densities of states are of both spins, and are converged to about 5%, except beside narrow peaks and in dips. Those at the Fermi level are averaged over about 0.1 eV, so beside a steep edge they take in its tail.", "The rest of the states lies in shells that aren't named, such as most elements' outer s, or in no orbital, as between the atoms. Most metals' empty p shells aren't projected on, so their neighbours' counts and shares take in part of that weight.", "The d shell of Ce is wide enough to take in part of the neighbours' states, so its weight in the filled states and at the Fermi level can be too high.", "These states are calculated without spin–orbit coupling, which would split Ce 4f.", "The remaining notes are on the crystal's structure and ground state.", "r²SCAN leaves the 4f electron of trivalent Ce at the Fermi level, which can make an insulator a metal. A partly filled 4f shell has several states in r²SCAN, and a calculation can end in one that is up to 0.1 eV per atom above the lowest.", "r²SCAN can give a metal moments that are too large, or that the real one lacks, and can choose the wrong order."], "caution": "The crystal's structure or ground state is in some doubt; see the notes after the results.", "structure": {"cell": {"a": 21.934, "b": 4.492, "c": 7.689}, "sites": [["Ce", "4c", 0.0024, 0.25, 0.2224], ["Ce", "4c", 0.1658, 0.25, 0.2908], ["Ce", "4c", 0.3324, 0.25, 0.2144], ["Pd", "4c", 0.0921, 0.25, 0.9235], ["Pd", "4c", 0.2394, 0.25, 0.9204], ["Pd", "4c", 0.4313, 0.25, 0.9166], ["Ge", "4c", 0.0733, 0.25, 0.5918], ["Ge", "4c", 0.2695, 0.25, 0.5878], ["Ge", "4c", 0.3967, 0.25, 0.5866]], "relaxed_in": "r²SCAN", "starting_structure": "a calculated one from the Materials Project"}, "values": {"filled_shells": {"Ce 5d": {"electrons_per_atom": 2.1, "centre_eV": -2.57, "lower_mark_eV": -6.9, "upper_mark_eV": -0.5}, "Ce 4f": {"electrons_per_atom": 1.2, "centre_eV": -0.31, "lower_mark_eV": -2.0, "upper_mark_eV": -0.1}, "Pd 4d": {"electrons_per_atom": 9.2, "centre_eV": -3.32, "lower_mark_eV": -4.3, "upper_mark_eV": -2.0}, "Ge 4s": {"electrons_per_atom": 1.4, "centre_eV": -8.52, "lower_mark_eV": -9.6, "upper_mark_eV": -4.3}, "Ge 4p": {"electrons_per_atom": 2.9, "centre_eV": -2.48, "lower_mark_eV": -4.5, "upper_mark_eV": -0.5}}, "states_at_the_fermi_level_per_eV_per_atom": 0.72, "mean_states_per_eV_per_atom_in_ranges_from_the_fermi_level": {"−1.5 to 0 eV": 0.81, "−0.3 to 0 eV": 1.19, "0 to 0.3 eV": 0.34, "0 to 1.5 eV": 1.71}, "shares_at_the_fermi_level_percent": {"Ce 4f": 71, "Ce 5d": 11, "Ge 4p": 10, "Pd 4d": 5, "the rest": 2}, "states_at_the_fermi_level_per_eV_per_atom_of_its_element": {"Ce 5d": 0.23, "Ce 4f": 1.54, "Pd 4d": 0.11, "Ge 4s": 0.009, "Ge 4p": 0.22}}, "ground_state": {"method": "r²SCAN", "program": "our DFT code", "energy_above_hull_meV_per_atom": 0, "magnetic_order": "antiferromagnetic", "kind_of_order_is_decided_in_this_method": false}, "notes_on_the_results": {"notes": ["Within 1.5 eV of the Fermi level the density of states, per eV and atom and averaged over about 0.1 eV, is highest (4.77) at the upper end of that range. Within 1.5 eV of the Fermi level it is lowest (0.20) at +0.25 eV.", "The remaining notes are on the crystal's structure and ground state.", "The magnetic order is undecided, since the lowest states are too close to rank with confidence."]}, "run_times": {"this_property": ["Our DFT code, r²SCAN single point with density of states (72 atoms, 60 k-points, 216-point k-mesh for the density of states, spin-polarised): 37 min on 32 vCPUs (Intel Xeon)."]}}